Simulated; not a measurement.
{"conductor": "Ru (hcp)", "boundary": "Σ7 (21-30)[0001] symmetric tilt boundary", "disorientation_deg": 21.8, "guest": "Ni", "series": ["The resistance that guests add to the Σ7 (21-30)[0001] symmetric tilt boundary of Ru (hcp)", "The resistance that Ni adds to conductors' grain boundaries"], "method": "Landauer transmission at zero bias between two semi-infinite perfect crystals, from plane-wave PAW DFT in our DFT code, in r²SCAN, PBEsol and LAK (the meta-GGA of Lebeda, Aschebrock and Kümmel), all on one structure. The junction's potential comes from a slab of 109 atoms, with about 15 Å or more of each crystal, k-points that span 38 Å or more, a Gaussian smearing of 0.1 eV and no search for lower electronic states. Each crystal's potential comes from a bulk run of its own. The plane waves fade out smoothly around 480 eV in r²SCAN, 360 eV in PBEsol and 570 eV in LAK. The conductance per area, G, is averaged over the electrons' energies at 300 K, with the atoms at rest, and is summed over 892 inequivalent k-points in r²SCAN, which the program refined. With G₁ and G₂ the perfect crystals' ballistic conductances, the specific resistance is 1/G − (1/G₁ + 1/G₂)/2, a formula that takes the arriving electrons' directions to be randomised. 1 fΩ m² is 10⁻¹⁵ Ω m². Those sizes and methods are of the cell with 3.28 guests per nm². The clean boundary has the same cutoffs, in its own repeat.", "structure_found_by": "The clean boundary is flat, ordered and at 0 K. 1,330 trials on interatomic potentials, ranked by the learned potential PET-MAD, proposed its forms. r²SCAN relaxed the best in a periodic bicrystal, whose boundaries are about 12 Å apart, and this is the lowest that ended soundly, or the simplest that ties with it. It was then set between two perfect crystals at r²SCAN's lattice, which were held at the offset of that bicrystal's grains, and r²SCAN relaxed the 18 Å between them again, in a slab with about 7 Å or more of each. At 1.64 guests per nm², a learned potential proposed the guest's sites, r²SCAN relaxed 7 of them, and the lowest sound one was taken. Each denser cell starts from that site in a smaller repeat, with no new search, so it needn't be the lowest form at its coverage, and whether it would form wasn't calculated. Every cell was relaxed as a bicrystal with guests at one of its two boundaries, whose grains could part and slide, and then between perfect crystals as the clean one was. The guests are an ordered array, and not a random one. The dilute guest had no moment over 0.1 μB, so no cell has spin.", "tests": "On 15 ordered grain boundaries in 11 conductors, 25 Å of each crystal in the slab changed the resistance by at most 0.5%. Relaxing a region about 10 Å thicker around each of those boundaries changed its resistance by at most 2%. As a second code, SIESTA with TBtrans repeated 200 of our smaller ordered boundaries in PBEsol, on the same structures and by the same formula. Of those, 95 had a guest, and 183 were drawn at random. It gave no result on 2 more. Our DFT code's whole resistance differed from SIESTA's by a median 1.3%, and by at most 20%. In seven null tests, in which the guest was the host's own atom in a shaken supercell, the resistance came within 1.5% of the clean boundary's, and our margin for a real change is twice that. Without the refined run, what the guests add in the main method moved by a median 0.2% of the clean boundary's resistance, and by at most 3%, in 51 cells of 19 cases. A null test at copper's coherent twin was then 3.6% off, so without that run the margin is 7% at a boundary that reflects under a tenth.", "lab_check": "We found no usable measurement of what a known amount of an impurity adds to a boundary's resistance. On elemental metals' clean boundaries this method missed its lab check, as in earlier studies, since real polycrystals resisted up to several times as much.", "the_dilute_site": {"about": "In r²SCAN, PBEsol and RPBE, on r²SCAN's structures, scaled to each method's lattice, at a fixed length and at 0 K. A negative energy favours the boundary over the guest's lowest site in the bulk. In 20 tests, twice the area moved such an energy by about 0.04 eV on average (3 to 6% of the mean size), and by 0.2 eV at most. The lab check above isn't of these energies.", "sort": "in place of Ru", "distance_from_the_boundary's_plane_A": 0.66, "segregation_energy_eV": {"r²SCAN": -0.55, "PBEsol": -0.59, "RPBE": -0.49}}, "by_coverage": [{"guests_per_nm2": 1.64, "guests'_spacing_along_their_rows_and_between_those_A": [8.3, 7.3], "doubts": ["Some of these results are doubtful; see the notes after them."], "results": {"r²SCAN": {"specific_resistance_fOhm_m2": 0.571, "conductance_per_fOhm_m2": 0.7984, "perfect_crystal's_ballistic_conductance_per_fOhm_m2": 1.47, "percent_of_channels_reflected": 45.5, "program's_estimate_of_the_k_sum's_error_in_the_conductance_percent": 0.8}, "PBEsol": {"specific_resistance_fOhm_m2": 0.573, "conductance_per_fOhm_m2": 0.7946, "perfect_crystal's_ballistic_conductance_per_fOhm_m2": 1.46, "percent_of_channels_reflected": 45.5, "program's_estimate_of_the_k_sum's_error_in_the_conductance_percent": 0.8}, "LAK": {"specific_resistance_fOhm_m2": 0.574, "conductance_per_fOhm_m2": 0.7969, "perfect_crystal's_ballistic_conductance_per_fOhm_m2": 1.47, "percent_of_channels_reflected": 45.7, "program's_estimate_of_the_k_sum's_error_in_the_conductance_percent": 0.8}}, "clean_boundary's_specific_resistance_fOhm_m2": {"r²SCAN": 0.576, "PBEsol": 0.579, "LAK": 0.579}, "added_resistance_fOhm_m2": {"r²SCAN": -0.005, "PBEsol": -0.007, "LAK": -0.005}, "added_as_percent_of_the_clean": {"r²SCAN": -1, "PBEsol": -1, "LAK": -1}, "agreement": "The change is within our margin of 3% in every method.", "in_r²SCAN": {"guest's_neighbours_within_1.25_times_its_shortest_bonds_A": {"Ru": [2.35, 2.41, 2.53, 2.54, 2.55, 2.55, 2.57, 2.57, 2.63]}, "widening_over_the_clean_boundary_A": -0.09, "grains'_slide_from_the_start_A": 0.17, "largest_change_in_a_distance_under_3.5_A_from_the_start_A": 0.15, "guest's_Bader_charge_e": -0.02}, "notes_on_the_results": {"doubts": ["In r²SCAN and PBEsol and LAK this cell or the clean one lacks the second, refined self-consistent run, so their difference is less sure."]}}, {"guests_per_nm2": 3.28, "guests'_spacing_along_their_rows_and_between_those_A": [4.3, 7.2], "doubts": ["Some of these results are doubtful; see the notes after them."], "results": {"r²SCAN": {"specific_resistance_fOhm_m2": 0.563, "conductance_per_fOhm_m2": 0.8025, "perfect_crystal's_ballistic_conductance_per_fOhm_m2": 1.46, "percent_of_channels_reflected": 45.2, "program's_estimate_of_the_k_sum's_error_in_the_conductance_percent": 0.8}, "PBEsol": {"specific_resistance_fOhm_m2": 0.562, "conductance_per_fOhm_m2": 0.8009, "perfect_crystal's_ballistic_conductance_per_fOhm_m2": 1.46, "percent_of_channels_reflected": 45.0, "program's_estimate_of_the_k_sum's_error_in_the_conductance_percent": 0.7}, "LAK": {"specific_resistance_fOhm_m2": 0.571, "conductance_per_fOhm_m2": 0.7984, "perfect_crystal's_ballistic_conductance_per_fOhm_m2": 1.47, "percent_of_channels_reflected": 45.6, "program's_estimate_of_the_k_sum's_error_in_the_conductance_percent": 0.8}}, "clean_boundary's_specific_resistance_fOhm_m2": {"r²SCAN": 0.576, "PBEsol": 0.579, "LAK": 0.579}, "added_resistance_fOhm_m2": {"r²SCAN": -0.012, "PBEsol": -0.017, "LAK": -0.008}, "added_as_percent_of_the_clean": {"r²SCAN": -2, "PBEsol": -3, "LAK": -1}, "agreement": "The change is within our margin of 3% in every method.", "in_r²SCAN": {"guest's_neighbours_within_1.25_times_its_shortest_bonds_A": {"Ru": [2.36, 2.37, 2.52, 2.52, 2.52, 2.52, 2.53, 2.57, 2.58]}, "widening_over_the_clean_boundary_A": -0.17, "grains'_slide_from_the_start_A": 0.41, "largest_change_in_a_distance_under_3.5_A_from_the_start_A": 0.38, "guest's_Bader_charge_e": -0.03}, "notes_on_the_results": {"doubts": ["From its start at the searched site the grains slid by 0.4 Å, and neighbours' distances changed by up to 0.4 Å. So the boundary has changed its form, and the added resistance includes that.", "In r²SCAN and PBEsol and LAK this cell or the clean one lacks the second, refined self-consistent run, so their difference is less sure."]}}], "the_boundary": {"about": "In r²SCAN, for the clean boundary in the periodic bicrystal. A bond joins atoms within 3.24 Å. An atom is disturbed if its neighbours lie, as a root mean square, over a tenth of the shortest bond from their places in either grain.", "lattice_constants_A": [2.704, 2.704, 4.262], "energy_J_m2": 1.841, "excess_volume_A3_per_A2": 0.29, "repeat's_area_A2": 30.5, "the_boundary's_plane_is": "no mirror or glide plane", "disturbed_atoms_per_nm2": 32.8, "net_bonds_missing_per_nm2": 9.8, "shortest_distances_A": {"bicrystal": {"Ru–Ru": 2.38}, "bulk": {"Ru–Ru": 2.64}}}, "structure_at_3.28_guests_per_nm2": {"guest's_place_among_the_atoms_between_counted_from_0": 17, "repeat_in_the_plane_A": [[4.2623, 0.0, 0.0], [0.0, 7.1544, 0.0]], "lower_crystal": {"fills_the_heights_below_A": 3.172, "vectors_A": [[4.2623, 0.0, 0.0], [0.0, 7.1544, 0.0], [0.0, -2.5551, 0.8851]], "atoms_A": [["Ru", 1.066, 1.733, 5.68], ["Ru", 3.197, 3.266, 5.975]]}, "atoms_between_A": [["Ru", 3.197, 3.773, 3.318], ["Ru", 1.066, 6.843, 3.899], ["Ru", 3.197, 1.22, 4.214], ["Ru", 1.066, 4.282, 4.789], ["Ru", 3.197, 5.824, 5.072], ["Ru", 1.066, 1.721, 5.706], ["Ru", 3.197, 3.26, 5.983], ["Ru", 1.066, 6.335, 6.53], ["Ru", 3.197, 0.702, 6.913], ["Ru", 1.066, 3.785, 7.452], ["Ru", 3.197, 5.322, 7.663], ["Ru", 1.066, 1.222, 8.399], ["Ru", 3.197, 2.737, 8.65], ["Ru", 1.066, 5.86, 9.098], ["Ru", 3.197, 0.226, 9.651], ["Ru", 1.066, 3.205, 10.109], ["Ru", 3.197, 4.801, 10.22], ["Ni", 1.066, 5.423, 11.419], ["Ru", 3.197, 2.277, 11.424], ["Ru", 1.066, 0.795, 11.434], ["Ru", 3.197, 4.815, 12.621], ["Ru", 1.066, 3.217, 12.734], ["Ru", 3.197, 0.235, 13.206], ["Ru", 1.066, 5.872, 13.741], ["Ru", 3.197, 2.754, 14.192], ["Ru", 1.066, 1.236, 14.44], ["Ru", 3.197, 5.333, 15.177], ["Ru", 1.066, 3.793, 15.39], ["Ru", 3.197, 0.713, 15.929], ["Ru", 1.066, 6.344, 16.315], ["Ru", 3.197, 3.271, 16.864], ["Ru", 1.066, 1.731, 17.139], ["Ru", 3.197, 5.839, 17.776], ["Ru", 1.066, 4.3, 18.051], ["Ru", 3.197, 1.233, 18.628], ["Ru", 1.066, 6.86, 18.948], ["Ru", 3.197, 3.786, 19.515], ["Ru", 1.066, 2.251, 19.812], ["Ru", 3.197, 6.342, 20.417], ["Ru", 1.066, 4.805, 20.7], ["Ru", 3.197, 1.74, 21.295]], "upper_crystal": {"fills_the_heights_above_A": 21.44, "vectors_A": [[-4.2623, 0.0, 0.0], [0.0, -7.1544, 0.0], [0.0, 2.5551, 0.8851]], "atoms_A": [["Ru", 3.197, 5.833, 17.752], ["Ru", 1.066, 4.3, 18.047]]}}, "run_times": ["r²SCAN relaxation between two leads, in our DFT code (73 atoms): 12 s on one H200.", "r²SCAN relaxation of a bicrystal and its third vector, in our DFT code, 2 runs (108 atoms): 171 to 184 s each on 32 vCPUs (AMD EPYC, Intel Xeon).", "r²SCAN relaxation between two leads, in our DFT code, 2 runs (73 to 146 atoms): 173 to 1,049 s each on 32 vCPUs (AMD EPYC, Intel Xeon).", "r²SCAN transmission in our DFT code, 3 runs (109 to 218 atoms): 82 to 339 s each on one H100.", "PBEsol transmission in our DFT code, 2 runs (109 to 218 atoms): 138 to 284 s each on one H100.", "LAK transmission in our DFT code, 2 runs (109 to 218 atoms): 218 to 339 s each on one H100.", "PBEsol transmission in our DFT code (109 atoms): 3,491 s on 32 vCPUs (Intel Xeon).", "LAK transmission in our DFT code (109 atoms): 3,828 s on 32 vCPUs (Intel Xeon).", "r²SCAN relaxation of a bicrystal and its third vector, in our DFT code, 2 runs (54 atoms): 59 to 183 s each on 16 vCPUs (AMD EPYC, Intel Xeon)."]}